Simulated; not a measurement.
{"formula": "CsHgInF6", "space_group": "Imma", "property": "Bader charges", "method": {"name": "r²SCAN, with Bader's analysis of the density", "program": "our DFT code", "known_error": "In our tests on over 100 crystals, our DFT code's and VASP's mean charges of an element differed by 0.01 e in the median, and by about 0.3 e at most, in perchlorates, where our DFT code's match a calculation with all the electrons."}, "notes": ["Sites are numbered by element in the order of the structure's list, and are given only where an element's atoms differ by 0.05 e or more.", "A Bader charge is not an oxidation state: in a salt it's usually smaller, and in an alloy it also counts how the atoms share the space.", "Our own script averages the atoms' charges, and gives any maximum of the density on a bond between two like atoms of a non-metal or metalloid to those atoms.", "The values leave out spin–orbit coupling.", "The remaining notes are on the crystal's structure and ground state.", "The gap of a halide in r²SCAN is typically 25 to 35% too narrow, by our tests.", "With spin–orbit coupling a gap in r²SCAN is usually too narrow, so it needn't be nearer the real one than the gap without."], "structure": {"cell": {"a": 7.642, "b": 8.204, "c": 11.109}, "sites": [["Cs", "4e", 0, 0.25, 0.6362], ["Hg", "4c", 0.25, 0.25, 0.25], ["In", "4a", 0, 0, 0], ["F", "4e", 0, 0.25, 0.3502], ["F", "4e", 0, 0.25, 0.9688], ["F", "16j", 0.1917, 0.0188, 0.1297]], "relaxed_in": "r²SCAN", "starting_structure": "a calculated one from the Alexandria database"}, "values": {"mean_charges_e": {"Cs": 0.95, "Hg": 1.34, "In": 2.2, "F": -0.75}, "charges_of_unlike_sites_e": {"F1": -0.68, "F2": -0.78, "F3": -0.76}, "mean_basin_volumes_Å3": {"Cs": 41.5, "Hg": 19.0, "In": 11.0, "F": 16.8}}, "ground_state": {"method": "r²SCAN", "program": "our DFT code", "energy_above_hull_meV_per_atom": 27, "magnetic_order": "none"}, "run_times": {"this_property": ["Our DFT code, r²SCAN single point with Bader charges (18 atoms, 5×5×5 k-mesh): 45 s on 4 vCPUs (Intel Xeon)."]}}